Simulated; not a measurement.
{"formula": "BaScSi", "space_group": "P4/nmm", "property": "optical response and colour of a metal", "method": {"name": "r²SCAN", "program": "dft", "known_error": "In our tests on 21 metals, its reflectance near 633 nm missed the measured one by 4 percentage points in the median, but by 19 to 28 in copper, TiN and AuAl₂, and in an earlier test by 38 in VN."}, "notes": ["The spectrum is that of independent particles, without local fields or spin–orbit coupling. The free electrons' damping isn't calculated, but taken as 0.1 eV. The transitions between bands are smeared by 0.1 eV, and their lifetimes, which would smooth peaks and dips, are left out.", "A reflectance is a flat surface's at normal incidence, and the colour is that of its mirror reflection in daylight. They and ε are means over polarisations. The film is free-standing and has that mean ε, and the sunlight is AM1.5G. The sphere is far smaller than the wavelength, and a value for a range is a mean over photon energy. The dip is the lowest clear local minimum from 390 to 750 nm, and its place is only rough.", "These are the figures of the magnetic order that is given, and can change much with that order. The plasma energy and colour can be far off if the moments are false.", "The lowest plasmon is taken as the first energy at which ε₁ rises through zero with an ε₂ under 2, or under 5 if that zero is sharp. The strongest peak of energy loss can lie far higher. Over 8 eV ε₁ often grazes zero, so the plasmon can be many eV wide, and another zero could have counted. Its energy hasn't been tested against measurement.", "The remaining notes are on the crystal's structure and ground state.", "r²SCAN can give a metal moments that are too large, or that the real one lacks, and can choose the wrong order."], "structure": {"origin_choice": 2, "cell": {"a": 4.817, "c": 7.583}, "sites": [["Ba", "2c", 0.25, 0.25, 0.3567], ["Sc", "2a", 0.75, 0.25, 0], ["Si", "2c", 0.25, 0.25, 0.8181]], "relaxed_in": "r²SCAN", "starting_structure": "a calculated one from the Alexandria database"}, "values": {"unscreened_plasma_energy_of_free_electrons_eV": 2.06, "polarisation_of_plasmon_and_onset": "none, as they are those of the mean ε", "lowest_plasmon_eV": 10.58, "interband_onset_eV": null, "reflectance_percent": {"450 nm": 42, "550 nm": 44, "633 nm": 43, "650 nm": 41}, "permittivity_at_633_nm": {"ε1": 11, "ε2": 14}, "dip_in_reflectance": {"wavelength_nm": 420, "reflectance_percent": 40}, "interband_ε2": {"0.5 eV": 22, "0.75 eV": 14, "1 eV": 10, "1.25 eV": 8.1, "1.5 eV": 8.0, "2 eV": 15, "3 eV": 11, "5 eV": 5.9}, "colour_CIELAB": {"L*": 72, "a*": -1, "b*": 2, "C*": 2}, "sunlight_absorbed_by_an_opaque_piece_percent": 60, "daylight_through_a_10_nm_film_percent": 30, "width_of_hyperbolic_range_eV": 0.0, "absorption_of_a_small_sphere_in_water_um2_per_um3": {"400 to 700 nm": 14, "700 to 1350 nm": 5.7}, "mean_interband_ε2_from_800_to_2500_nm": 12}, "ground_state": {"method": "r²SCAN", "program": "dft", "energy_above_hull_meV_per_atom": 46, "magnetic_order": "ferromagnetic"}, "notes_on_the_results": {"notes": ["The free electrons' plasma energy is 2.06 eV (2.1 across c and 2.0 along c). The mean ε₁ first rises through zero at 0.61 eV, but with an ε₂ of 21 that is too damped to count as a plasmon. The lowest zero that is sharp, or has little loss, is the plasmon at 10.58 eV.", "Up to 8 eV, the mean ε₂ of the transitions between bands has a local peak of 15 at 2.1 eV. It is already over 1 at 0.3 eV, the lowest energy that is looked at, so no onset is given. A clear window, in which it stays under 1 just above the plasmon, is looked for only where the plasmon lies under 5 eV.", "At 633 nm, depending on the polarisation, it reflects 41% across c and 45% along c, a contrast of 3 points by the unrounded values.", "The absorption of a small sphere of it in water has no strong, clear peak between 0.5 and 5 eV, but rises to 74 μm² per μm³ by 5 eV. The sphere's plasmon needs ε₁ near −3.5 and a small ε₂.", "From 4.75 eV to 5.25 eV, ε₁ is negative for one polarisation and positive for another, and that is the widest of several such stretches. But to count as hyperbolic it has to be larger in size than ε₂ in both, and no such range is 0.05 eV wide. Within that stretch it comes nearest at 5.12 eV, where ε is −1.1 + 5.4i across c and 0.55 + 6.2i along c."]}, "run_times": {"this_property": ["r²SCAN single point with independent-particle optics (6 atoms, 512 k-points, 95 bands, k·p interpolation between the k-points, spin-polarised): 93 s on 4 vCPUs (AMD EPYC)."]}}